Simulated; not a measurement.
{"formula": "SrPb5Br12", "space_group": "C2/m", "property": "refractive index and optical absorption", "method": {"name": "r²SCAN+rVV10 by independent particles, moved to HSE06's gap, without excitons, local fields, phonons or spin–orbit coupling", "program": "dft", "known_error": "In our tests on 54 crystals with direct gaps over 1.2 eV, it missed the refractive index measured below the gap by 3% on average, while Abbe numbers were about a quarter too high, and absorption near the edge was often only half the measured."}, "notes": ["Local fields would lower the index and the absorption most for light polarised perpendicular to its layers. In our tests on four layered semiconductors, that index less the one within the layers was 0.2 to 0.6 too high, so a large birefringence may be half the real one, and a small one many times too small or of the wrong sign. If p, d or f levels of Pb form a band edge, spin–orbit coupling mixes them, which can brighten a weak or forbidden transition, though not one that parity forbids, and can shrink the spread between polarisations.", "The onsets share the error of HSE06's gap. In our tests on ten halides of Tl or Pb, HSE06 without spin–orbit coupling missed the measured gap by 0.3 eV on average, either way.", "In our tests on five halides of Tl or Pb, HSE06's gap with the coupling was 0.4 to 1.0 eV narrower than the measured one.", "Coordinates of k are in the reciprocal axes of the conventional cell.", "The remaining notes are on the crystal's structure and ground state.", "Without spin–orbit coupling, the gap in r²SCAN+rVV10 of a halide of Tl or Pb is typically about 10% too narrow.", "With spin–orbit coupling a gap in r²SCAN+rVV10 is usually too narrow, so it needn't be nearer the real one than the gap without."], "caution": "Some of these results are doubtful; see the notes after them.", "structure": {"cell": {"a": 7.703, "b": 13.342, "c": 12.635, "beta": 101.73}, "sites": [["Sr", "2a", 0, 0, 0], ["Pb", "2d", 0, 0.5, 0.5], ["Pb", "4g", 0, 0.3333, 0], ["Pb", "4h", 0, 0.1669, 0.5], ["Br", "4i", 0.1224, 0, 0.3672], ["Br", "4i", 0.2902, 0, 0.8686], ["Br", "8j", 0.2108, 0.1671, 0.1314], ["Br", "8j", 0.1225, 0.3333, 0.3675]], "relaxed_in": "r²SCAN+rVV10", "starting_structure": "a calculated one from the Alexandria database"}, "values": {"refractive_index_at_long_wavelengths": 2.11, "electronic_permittivity": 4.47, "refractive_index_at_589_nm": 2.21, "refractive_index_at_589_nm_by_polarisation": {"perpendicular to the ab plane": 2.14, "along b": 2.24, "along a": 2.24}, "birefringence_at_long_wavelengths": 0.088, "birefringence_at_589_nm": 0.1, "abbe_number": 17, "onset_of_direct_absorption_at_1_per_μm_eV": 3.93, "onset_above_band_gap_eV": 0.53, "onset_of_direct_absorption_at_10_per_μm_eV": 4.41, "direct_absorption_at_589_nm_per_μm": 0, "efficiency_of_an_ideal_solar_cell_0.5_μm_thick_by_direct_absorption_percent": 0.5}, "ground_state": {"method": "r²SCAN+rVV10", "program": "dft", "energy_above_hull_meV_per_atom": 42, "magnetic_order": "none"}, "notes_on_the_results": {"notes": ["Every transition is moved up by 0.50 eV, which makes the least direct gap 3.41 eV, as in HSE06. That is also its band gap, to within 0.02 eV. The calculated cell is nearly 3 copies of a smaller one, whose bands it folds together, so the least direct gap here may be an indirect gap of that smaller cell.", "The transition across r²SCAN+rVV10's least direct gap, at the zone-boundary point k = (0, 0, 0.5) in this cell's folded zone, is forbidden or nearly so: its Kane energy 2|p|²/m is under 0.01 eV. The first transition at that point whose mean Kane energy is 1 eV or more lies 1.11 eV higher.", "Direct absorption that is under 1 per μm, but can still matter in a thick piece, begins at the least direct gap of 3.41 eV.", "Some polarisation reaches 1 per μm at 3.56 eV, and at 4.17 eV all of them do, a spread of 0.61 eV. The first polarisation lies perpendicular to the ab plane and the last along b, 90° apart.", "Up to 10 eV, the mean ε₂, smoothed by 0.1 eV, has a peak of 12 at 5.9 eV.", "Spin–orbit coupling, which is left out, narrows the band gap by 0.56 eV, and may move the onsets by as much. A solar cell's efficiency could be far from this one."]}, "run_times": {"this_property": ["HSE06 single point with band energies (18 atoms, 18 k-points, bands at 6 k-points): 40 s on 32 vCPUs (Intel Xeon).", "r²SCAN+rVV10 single point with independent-particle optics (18 atoms, 30 k-points, 195 bands, k·p interpolation between the k-points): 59 s on 16 vCPUs (Intel Xeon).", "r²SCAN+rVV10 single point with independent-particle optics (18 atoms, 30 k-points, 1 k-point for the optics, 49 empty bands): 18 s on 16 vCPUs (Intel Xeon).", "Together these used 42 vCPU-minutes."]}}